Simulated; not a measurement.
{"formula": "CaPbF6", "space_group": "Fm-3m", "property": "orbital make-up of the electronic states", "method": {"name": "r²SCAN, with Löwdin's projections of the states", "program": "our DFT code", "known_error": "In our tests on 61 crystals, our DFT code and VASP agreed within 0.05 eV on a centre and 1 point on a share nine times in ten, but another choice of orbitals often changes a share by 10 to 60% of itself, and typically moves a centre by 0.1 eV, or by 0.3 for an early metal's d and 0.7 for a metal's p."}, "notes": ["Our DFT code projects the states on free atoms' orbitals, made orthogonal by Löwdin's method, and our own script averages over energy, so counts and shares are approximate.", "A shell's centre is the mean energy of the middle 80% of its filled states, over all its element's atoms, and its marks are the means around their 10% and 90% points. Its count includes its share of the bonds, so a formally empty shell has one too.", "What a shell has below the lowest energy that is counted, as in the 2s bands of N, O and F, is left out, so its count can be short.", "Energies are from the valence-band top, and states are counted down to −12 eV, or −17 for Pb 6s. A shell may have gaps between its marks, so its centre is a mean and needn't be a level. Weight in a distant band can pull a mark far out, and the centre too.", "The shares of the highest filled and the lowest empty state are means over any states that are degenerate with them. Those within 0.3 eV can differ, since a flatter band nearby can outweigh that state.", "The rest of the states lies in shells that aren't named, such as most elements' outer s, or in no orbital, as between the atoms. Most metals' empty p shells aren't projected on, so their neighbours' counts and shares take in part of that weight.", "The empty d shell of Ca is projected on for the shares, and not for the counts.", "The d shell of Ca is wide enough to take in part of the neighbours' states, so its weight in the filled states can be too high.", "These states are calculated without spin–orbit coupling, which would split Pb 6p.", "The remaining notes are on the crystal's structure and ground state.", "The gap of a halide in r²SCAN is typically 25 to 35% too narrow, by our tests."], "values": {"filled_shells": {"Pb 6s": {"electrons_per_atom": 0.7, "centre_eV": -5.54, "lower_mark_eV": -5.6, "upper_mark_eV": -5.5}, "Pb 6p": {"electrons_per_atom": 0.6, "centre_eV": -2.32, "lower_mark_eV": -2.7, "upper_mark_eV": -0.8}, "F 2p": {"electrons_per_atom": 5.6, "centre_eV": -0.84, "lower_mark_eV": -2.7, "upper_mark_eV": -0.2}}, "shares_within_0.3_eV_of_the_valence_band_top_percent": {"F 2p": 99}, "shares_within_0.3_eV_of_the_conduction_band_bottom_percent": {"Pb 6s": 47, "F 2p": 35, "Ca 3d": 1, "the rest": 17}, "shares_of_the_highest_filled_state_percent": {"F 2p": 100}, "shares_of_the_lowest_empty_state_percent": {"Pb 6s": 44, "F 2p": 32, "the rest": 24}}, "structure": {"cell": {"a": 8.622}, "sites": [["Ca", "4a", 0, 0, 0], ["Pb", "4b", 0.5, 0.5, 0.5], ["F", "24e", 0.2603, 0, 0]], "relaxed_in": "r²SCAN", "starting_structure": "a calculated one from the Materials Project"}, "ground_state": {"method": "r²SCAN", "program": "our DFT code", "energy_above_hull_meV_per_atom": 8, "magnetic_order": "none"}, "run_times": {"this_property": ["Our DFT code, r²SCAN single point with density of states, 2 runs (8 atoms, 5×5×5 k-mesh, 11×11×11 k-mesh for the density of states): 8 s each on 4 vCPUs (AMD EPYC).", "Of these, the runs added for the analysis of the shells (methods run: r²SCAN) used 32 vCPU-seconds.", "Of these, the runs added for the analysis of the band edges (methods run: r²SCAN) used 32 vCPU-seconds.", "A calculation may also rest on runs that weren't added for it."]}}